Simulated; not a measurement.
{"formula": "Sn6GeF16", "space_group": "C2/c", "property": "electric field gradients and quadrupole couplings", "method": {"name": "r²SCAN+rVV10", "program": "dft", "known_error": "In our tests on 74 crystals, 83 quadrupole couplings of various elements lay typically 10% from the measured ones, and within 25% four times in five, though small ones can be far off."}, "notes": ["The gradients are for atoms at rest. Vzz is the tensor's principal value of largest size. A coupling is the size of eQVzz/h, for the isotope's tabulated quadrupole moment Q (Stone, IAEA, INDC(NDS)-0833, 2021). A site's number counts its element's sites in the structure's order.", "Spin–orbit coupling is left out, which can move the gradients at and beside Sn. In our tests it moved some heavy elements' by next to nothing, and Bi's in Bi₂Se₃ by over half.", "The remaining notes are on the crystal's structure and ground state.", "The gap of a halide in r²SCAN+rVV10 is typically 25 to 35% too narrow, by our tests."], "structure": {"cell": {"a": 17.626, "b": 7.593, "c": 10.849, "beta": 91.09}, "sites": [["Sn", "8f", 0.0682, 0.166, 0.3933], ["Sn", "8f", 0.1414, 0.3946, 0.0285], ["Sn", "8f", 0.2082, 0.0908, 0.6791], ["Ge", "4e", 0, 0.6727, 0.25], ["F", "8f", 0.0424, 0.3287, 0.5997], ["F", "8f", 0.0659, 0.1591, 0.8004], ["F", "8f", 0.0666, 0.4935, 0.7988], ["F", "8f", 0.1308, 0.0031, 0.5095], ["F", "8f", 0.1487, 0.1372, 0.2506], ["F", "8f", 0.1583, 0.3413, 0.4528], ["F", "8f", 0.2198, 0.4924, 0.1567], ["F", "8f", 0.2336, 0.368, 0.904]], "relaxed_in": "r²SCAN+rVV10", "starting_structure": "a guess, made by putting other elements into another crystal's structure, and relaxing or resizing it with learned potentials"}, "values": {"sites": {"Sn1": {"Vzz_1e21_V_per_m2": -23.7, "asymmetry": 0.31}, "Sn2": {"Vzz_1e21_V_per_m2": -22.5, "asymmetry": 0.38}, "Sn3": {"Vzz_1e21_V_per_m2": -15.6, "asymmetry": 0.35}, "Ge": {"Vzz_1e21_V_per_m2": 1.08, "asymmetry": 0.06, "Vzz_axis": "towards a neighbouring F", "isotope": "73Ge", "quadrupole_coupling_size_MHz": 5.14, "highest_NQR_line_MHz": 0.856}, "F1": {"Vzz_1e21_V_per_m2": 13.3, "asymmetry": 0.16}, "F2": {"Vzz_1e21_V_per_m2": 13.4, "asymmetry": 0.12}, "F3": {"Vzz_1e21_V_per_m2": 13.0, "asymmetry": 0.09}, "F4": {"Vzz_1e21_V_per_m2": 8.22, "asymmetry": 0.29}, "F5": {"Vzz_1e21_V_per_m2": 8.9, "asymmetry": 0.55}, "F6": {"Vzz_1e21_V_per_m2": 7.7, "asymmetry": 0.77}, "F7": {"Vzz_1e21_V_per_m2": 9.57, "asymmetry": 0.13}, "F8": {"Vzz_1e21_V_per_m2": 8.16, "asymmetry": 0.52}}}, "ground_state": {"method": "r²SCAN+rVV10", "program": "dft", "energy_above_hull_meV_per_atom": 0, "magnetic_order": "none"}, "notes_on_the_results": {"notes": ["By Löwdin's projections, Ge's p orbital along the axis of Vzz holds 0.47 electrons, and the two across it 0.47 each on average. These counts move charge from anions to cations, so they compare only between sites with like neighbours, and to about 0.03 electron. In our tests an imbalance of under 0.2 electron followed the gradient poorly."]}, "run_times": {"this_property": ["r²SCAN+rVV10 single point with electric field gradients (46 atoms, 64 k-points): 33 s on 16 vCPUs (AMD EPYC).", "r²SCAN+rVV10 single point (46 atoms, 64 k-points): 63 s on 16 vCPUs (AMD EPYC).", "Together these used 26 vCPU-minutes."]}}